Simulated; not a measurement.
{"formula": "CuNi9O10", "space_group": "P-1", "property": "band gap", "method": {"name": "HSE06, without phonons or spin–orbit coupling", "program": "dft", "known_error": "In our tests on 44 magnetic insulators of 3d metals, HSE06 missed the measured gap, mostly an edge of absorption, by 0.7 eV on average, and was usually too wide."}, "notes": ["Whether the gap is direct is left open, since the calculated cell is nearly 10 copies of a smaller one, whose bands it folds together.", "Excitations within a partly filled d shell can absorb light far below this gap.", "The remaining notes are on the crystal's structure and ground state.", "r²SCAN binds monovalent Cu in oxides too weakly against divalent Cu and the metal, by about 0.1 eV for each Cu atom in our test against measurement. So it makes Cu₂O unstable against CuO and Cu, though the real one is stable.", "r²SCAN+U can choose the wrong magnetic order, or give one to a crystal that really has none."], "caution": "The crystal's structure or ground state is in some doubt; see the notes after the results.", "structure": {"cell": {"a": 5.111, "b": 5.928, "c": 6.589, "alpha": 102.6, "beta": 97.57, "gamma": 105.79}, "sites": [["Cu", "1a", 0, 0, 0], ["Ni", "1c", 0, 0.5, 0], ["Ni", "2i", 0.2, 0.9004, 0.4004], ["Ni", "2i", 0.2018, 0.4017, 0.3992], ["Ni", "2i", 0.3971, 0.2959, 0.8013], ["Ni", "2i", 0.4002, 0.796, 0.7998], ["O", "2i", 0.0973, 0.4475, 0.6988], ["O", "2i", 0.1001, 0.9492, 0.7015], ["O", "2i", 0.2918, 0.8568, 0.097], ["O", "2i", 0.3158, 0.3713, 0.1069], ["O", "2i", 0.4986, 0.2472, 0.4988]], "relaxed_in": "r²SCAN+U (U = 2.4 eV on Ni)", "starting_structure": "a calculated one from the Materials Project"}, "values": {"band_gap_eV": 2.82, "gap_type": null, "least_direct_gap_eV": null, "sizes_of_the_largest_moments_within_atomic_spheres_μB": {"Ni": 1.68, "Cu": 0.73}}, "ground_state": {"method": "r²SCAN+U", "program": "dft", "energy_above_hull_meV_per_atom": 26, "band_gap_eV": 0.65, "magnetic_order": "ferrimagnetic", "kind_of_order_is_decided_in_this_method": false}, "notes_on_the_results": {"notes": ["The remaining notes are on the crystal's structure and ground state.", "The magnetic order is undecided, since the lowest states are too close to rank with confidence.", "The gap depends on the order: in r²SCAN+U and on the same k-points, another state, with opposed spins and no net moment, has a gap that is 0.06 eV wider."]}, "run_times": {"this_property": ["HSE06 single point with band energies (20 atoms, 48 k-points, bands at 6 k-points, spin-polarised): 98 s on 16 vCPUs (AMD EPYC)."]}}